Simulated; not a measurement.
{"material": "amorphous Ti₀.₉Hf₀.₁O₁.₄₅N₀.₃₆ on 4H-SiC", "family": "amorphous insulators on GaN and silicon carbide", "design": {"channel": "4H-SiC", "host": "Ti", "guest": "Hf", "share": 0.1, "nitrogen": 0.2}, "what": "one periodic stack of amorphous Ti₀.₉Hf₀.₁O₁.₄₅N₀.₃₆ and 4H-SiC(0001), with two interfaces", "formula": "Hf4Ti34C120H24N16O64Si120", "method": "Quenched from the melt with the learned potential PET-MAD, and partly relaxed in r²SCAN with the channel's inner planes held. The barriers use this stack's line-up, HSE06 edges for the channel, and dielectric-dependent PBE0 edges for the vibrating glass. The channel is two mirrored halves, whose backs are capped with hydrogen and face each other across a gap.", "check_against_measurements": {"summary": "Barriers for holes were compared with 18 photoemission values from three groups, mostly of simple oxides on GaN. A change of insulator within one group's values was 0.63 eV off, against 1.03 eV for predicting no change, but among the metal oxides alone it was hardly better than predicting no change. Barriers for electrons failed the same check (1.6 eV off, no better than no change), and oxynitrides, the interface's own dipole and the other properties are unchecked.", "properties": {"barrier for holes": {"bar": "missed, with an error in a change of 0.63 eV, where 0.5 was allowed and predicting no change gives 1.03", "least_change_taken_as_resolved": "0.65 eV"}}, "failed": {"barrier for electrons": "an error in a change of 1.63 eV, against a bar of 0.50 and 1.60 for predicting no change"}}, "known_limit": "Against 12 measured cases on GaN and SiC, ten of this method's conduction edges were within about 0.8 eV, as often high as low. MgO's was about 3 eV too low, and that of an oxide of Al and Ti 1.5 eV too high. So a change in the barrier for electrons between insulators was no better than predicting none.", "caveats": ["By our own rule, a cell is partly crystallised if its cations' strongest Bragg peak is over half a perfect crystal's. Glassy ones have 0.15 to 0.4 of it, and some lie between.", "The hybrid's gaps of these glasses can miss those of real films by about 2 eV either way. Silica's is 9.9 eV against a measured 8.9 (Afanas'ev and Stesmans, 2000), and MgO's barriers on GaN are 2.3 eV for holes and 0.1 for electrons, against a measured 1.2 and 2.8 (Supardan and colleagues, 2019)."], "quench_ps": 13.8, "partly_crystallised": false, "strongest_bragg_peak_of_the_cations": 0.233, "barriers_ev": {"electrons": -0.977, "holes": 1.279}, "r2scan_gap_at_one_k_point_ev": 1.429, "largest_force_left_ev_angstrom": 0.39, "structure_from_learned_potential": {"lattice_angstrom": [[9.228, 5.328, 0.0], [-9.228, 5.328, 0.0], [0.0, 0.0, 45.719]], "sites_fractional": [["Si", 0.9938, 0.4972, 0.6008], ["Si", 0.1598, 0.8314, 0.6016], ["Si", 0.9962, 0.0009, 0.5983], ["Si", 0.1686, 0.3353, 0.5996], ["Si", 0.3331, 0.6658, 0.5995], ["Si", 0.3298, 0.1651, 0.5989], ["Si", 0.4999, 0.5015, 0.5987], ["Si", 0.6671, 0.8404, 0.6004], ["Si", 0.4959, 0.9988, 0.6], ["Si", 0.6616, 0.3301, 0.5996], ["Si", 0.8298, 0.6647, 0.6004], ["Si", 0.831, 0.1679, 0.5974], ["C", 0.1635, 0.6656, 0.5876], ["C", 0.3287, 0.9966, 0.5863], ["C", 0.1647, 0.1666, 0.5856], ["C", 0.3328, 0.5014, 0.585], ["C", 0.4977, 0.8341, 0.586], ["C", 0.4972, 0.332, 0.5855], ["C", 0.667, 0.6712, 0.5866], ["C", 0.8321, 0.002, 0.5848], ["C", 0.6621, 0.1643, 0.5853], ["C", 0.8288, 0.498, 0.5859], ["C", 0.9963, 0.8327, 0.5861], ["C", 0.0002, 0.3349, 0.5859], ["Si", 0.166, 0.6666, 0.5452], ["Si", 0.3323, 0.9989, 0.5447], ["Si", 0.1665, 0.1668, 0.5443], ["Si", 0.3331, 0.5004, 0.5442], ["Si", 0.4996, 0.8336, 0.5446], ["Si", 0.4996, 0.333, 0.5444], ["Si", 0.6671, 0.6678, 0.5449], ["Si", 0.833, 0.9999, 0.544], ["Si", 0.6654, 0.166, 0.5442], ["Si", 0.8325, 0.4996, 0.5447], ["Si", 0.9995, 0.833, 0.5447], ["Si", 0.0004, 0.3342, 0.5445], ["C", 0.1667, 0.5, 0.5307], ["C", 0.3333, 0.8333, 0.5307], ["C", 0.1667, 1.0, 0.5307], ["C", 0.3333, 0.3333, 0.5307], ["C", 0.5, 0.6667, 0.5307], ["C", 0.5, 0.1667, 0.5307], ["C", 0.6667, 0.5, 0.5307], ["C", 0.8333, 0.8333, 0.5307], ["C", 0.6667, 1.0, 0.5307], ["C", 0.8333, 0.3333, 0.5307], ["C", 0.0, 0.6667, 0.5307], ["C", 0.0, 0.1667, 0.5307], ["Si", 0.1667, 0.5, 0.4893], ["Si", 0.3333, 0.8333, 0.4893], ["Si", 0.1667, 1.0, 0.4893], ["Si", 0.3333, 0.3333, 0.4893], ["Si", 0.5, 0.6667, 0.4893], ["Si", 0.5, 0.1667, 0.4893], ["Si", 0.6667, 0.5, 0.4893], ["Si", 0.8333, 0.8333, 0.4893], ["Si", 0.6667, 1.0, 0.4893], ["Si", 0.8333, 0.3333, 0.4893], ["Si", 0.0, 0.6667, 0.4893], ["Si", 0.0, 0.1667, 0.4893], ["C", 0.1667, 0.6667, 0.4755], ["C", 0.3333, 0.0, 0.4755], ["C", 0.1667, 0.1667, 0.4755], ["C", 0.3333, 0.5, 0.4755], ["C", 0.5, 0.8333, 0.4755], ["C", 0.5, 0.3333, 0.4755], ["C", 0.6667, 0.6667, 0.4755], ["C", 0.8333, 0.0, 0.4755], ["C", 0.6667, 0.1667, 0.4755], ["C", 0.8333, 0.5, 0.4755], ["C", 0.0, 0.8333, 0.4755], ["C", 0.0, 0.3333, 0.4755], ["Si", 0.1667, 0.6667, 0.4342], ["Si", 0.3333, 0.0, 0.4342], ["Si", 0.1667, 0.1667, 0.4342], ["Si", 0.3333, 0.5, 0.4342], ["Si", 0.5, 0.8333, 0.4342], ["Si", 0.5, 0.3333, 0.4342], ["Si", 0.6667, 0.6667, 0.4342], ["Si", 0.8333, 0.0, 0.4342], ["Si", 0.6667, 0.1667, 0.4342], ["Si", 0.8333, 0.5, 0.4342], ["Si", 0.0, 0.8333, 0.4342], ["Si", 0.0, 0.3333, 0.4342], ["C", 1.0, 0.5, 0.4205], ["C", 0.1667, 0.8333, 0.4205], ["C", 0.0, 0.0, 0.4205], ["C", 0.1667, 0.3333, 0.4205], ["C", 0.3333, 0.6667, 0.4205], ["C", 0.3333, 0.1667, 0.4205], ["C", 0.5, 0.5, 0.4205], ["C", 0.6667, 0.8333, 0.4205], ["C", 0.5, 1.0, 0.4205], ["C", 0.6667, 0.3333, 0.4205], ["C", 0.8333, 0.6667, 0.4205], ["C", 0.8333, 0.1667, 0.4205], ["Si", 1.0, 0.5, 0.3791], ["Si", 0.1667, 0.8333, 0.3791], ["Si", 0.0, 0.0, 0.3791], ["Si", 0.1667, 0.3333, 0.3791], ["Si", 0.3333, 0.6667, 0.3791], ["Si", 0.3333, 0.1667, 0.3791], ["Si", 0.5, 0.5, 0.3791], ["Si", 0.6667, 0.8333, 0.3791], ["Si", 0.5, 1.0, 0.3791], ["Si", 0.6667, 0.3333, 0.3791], ["Si", 0.8333, 0.6667, 0.3791], ["Si", 0.8333, 0.1667, 0.3791], ["C", 0.1667, 0.6667, 0.3653], ["C", 0.3333, 0.0, 0.3653], ["C", 0.1667, 0.1667, 0.3653], ["C", 0.3333, 0.5, 0.3653], ["C", 0.5, 0.8333, 0.3653], ["C", 0.5, 0.3333, 0.3653], ["C", 0.6667, 0.6667, 0.3653], ["C", 0.8333, 0.0, 0.3653], ["C", 0.6667, 0.1667, 0.3653], ["C", 0.8333, 0.5, 0.3653], ["C", 0.0, 0.8333, 0.3653], ["C", 0.0, 0.3333, 0.3653], ["H", 0.1667, 0.6667, 0.3419], ["H", 0.3333, 0.0, 0.3419], ["H", 0.1667, 0.1667, 0.3419], ["H", 0.3333, 0.5, 0.3419], ["H", 0.5, 0.8333, 0.3419], ["H", 0.5, 0.3333, 0.3419], ["H", 0.6667, 0.6667, 0.3419], ["H", 0.8333, 0.0, 0.3419], ["H", 0.6667, 0.1667, 0.3419], ["H", 0.8333, 0.5, 0.3419], ["H", 0.0, 0.8333, 0.3419], ["H", 0.0, 0.3333, 0.3419], ["Si", 0.9996, 0.5042, 0.0], ["Si", 0.1652, 0.8376, 0.9999], ["Si", 0.0033, 0.0053, 0.9997], ["Si", 0.1695, 0.3373, 0.9994], ["Si", 0.3308, 0.6666, 0.9991], ["Si", 0.3336, 0.1712, 0.0003], ["Si", 0.503, 0.5043, 0.9995], ["Si", 0.667, 0.8405, 0.9994], ["Si", 0.4992, 0.0027, 0.9999], ["Si", 0.6693, 0.3382, 0.0003], ["Si", 0.8341, 0.6719, 0.9984], ["Si", 0.834, 0.1713, 0.001], ["C", 0.1661, 0.6703, 0.0133], ["C", 0.3332, 0.0027, 0.0133], ["C", 0.1671, 0.1707, 0.0142], ["C", 0.3358, 0.5032, 0.0135], ["C", 0.4978, 0.8346, 0.0132], ["C", 0.502, 0.3373, 0.0136], ["C", 0.6678, 0.6724, 0.0126], ["C", 0.8354, 0.0043, 0.0134], ["C", 0.6661, 0.1693, 0.0141], ["C", 0.8347, 0.5052, 0.0138], ["C", 0.9993, 0.8368, 0.0136], ["C", 0.0016, 0.3377, 0.0133], ["Si", 0.1665, 0.6673, 0.0548], ["Si", 0.3332, 0.0002, 0.0549], ["Si", 0.1666, 0.1674, 0.0551], ["Si", 0.334, 0.5005, 0.0548], ["Si", 0.4994, 0.8331, 0.0547], ["Si", 0.5003, 0.3341, 0.0549], ["Si", 0.6668, 0.6677, 0.0545], ["Si", 0.8339, 0.0006, 0.0549], ["Si", 0.6664, 0.1671, 0.0552], ["Si", 0.8338, 0.5012, 0.0549], ["Si", 0.9997, 0.8337, 0.0548], ["Si", 0.0004, 0.3341, 0.0549], ["C", 0.1667, 0.5, 0.0687], ["C", 0.3333, 0.8333, 0.0687], ["C", 0.1667, 1.0, 0.0687], ["C", 0.3333, 0.3333, 0.0687], ["C", 0.5, 0.6667, 0.0687], ["C", 0.5, 0.1667, 0.0687], ["C", 0.6667, 0.5, 0.0687], ["C", 0.8333, 0.8333, 0.0687], ["C", 0.6667, 1.0, 0.0687], ["C", 0.8333, 0.3333, 0.0687], ["C", 0.0, 0.6667, 0.0687], ["C", 0.0, 0.1667, 0.0687], ["Si", 0.1667, 0.5, 0.1101], ["Si", 0.3333, 0.8333, 0.1101], ["Si", 0.1667, 1.0, 0.1101], ["Si", 0.3333, 0.3333, 0.1101], ["Si", 0.5, 0.6667, 0.1101], ["Si", 0.5, 0.1667, 0.1101], ["Si", 0.6667, 0.5, 0.1101], ["Si", 0.8333, 0.8333, 0.1101], ["Si", 0.6667, 1.0, 0.1101], ["Si", 0.8333, 0.3333, 0.1101], ["Si", 0.0, 0.6667, 0.1101], ["Si", 0.0, 0.1667, 0.1101], ["C", 0.1667, 0.6667, 0.1239], ["C", 0.3333, 0.0, 0.1239], ["C", 0.1667, 0.1667, 0.1239], ["C", 0.3333, 0.5, 0.1239], ["C", 0.5, 0.8333, 0.1239], ["C", 0.5, 0.3333, 0.1239], ["C", 0.6667, 0.6667, 0.1239], ["C", 0.8333, 0.0, 0.1239], ["C", 0.6667, 0.1667, 0.1239], ["C", 0.8333, 0.5, 0.1239], ["C", 0.0, 0.8333, 0.1239], ["C", 0.0, 0.3333, 0.1239], ["Si", 0.1667, 0.6667, 0.1652], ["Si", 0.3333, 0.0, 0.1652], ["Si", 0.1667, 0.1667, 0.1652], ["Si", 0.3333, 0.5, 0.1652], ["Si", 0.5, 0.8333, 0.1652], ["Si", 0.5, 0.3333, 0.1652], ["Si", 0.6667, 0.6667, 0.1652], ["Si", 0.8333, 0.0, 0.1652], ["Si", 0.6667, 0.1667, 0.1652], ["Si", 0.8333, 0.5, 0.1652], ["Si", 0.0, 0.8333, 0.1652], ["Si", 0.0, 0.3333, 0.1652], ["C", 1.0, 0.5, 0.1789], ["C", 0.1667, 0.8333, 0.1789], ["C", 0.0, 0.0, 0.1789], ["C", 0.1667, 0.3333, 0.1789], ["C", 0.3333, 0.6667, 0.1789], ["C", 0.3333, 0.1667, 0.1789], ["C", 0.5, 0.5, 0.1789], ["C", 0.6667, 0.8333, 0.1789], ["C", 0.5, 1.0, 0.1789], ["C", 0.6667, 0.3333, 0.1789], ["C", 0.8333, 0.6667, 0.1789], ["C", 0.8333, 0.1667, 0.1789], ["Si", 1.0, 0.5, 0.2203], ["Si", 0.1667, 0.8333, 0.2203], ["Si", 0.0, 0.0, 0.2203], ["Si", 0.1667, 0.3333, 0.2203], ["Si", 0.3333, 0.6667, 0.2203], ["Si", 0.3333, 0.1667, 0.2203], ["Si", 0.5, 0.5, 0.2203], ["Si", 0.6667, 0.8333, 0.2203], ["Si", 0.5, 1.0, 0.2203], ["Si", 0.6667, 0.3333, 0.2203], ["Si", 0.8333, 0.6667, 0.2203], ["Si", 0.8333, 0.1667, 0.2203], ["C", 0.1667, 0.6667, 0.2341], ["C", 0.3333, 0.0, 0.2341], ["C", 0.1667, 0.1667, 0.2341], ["C", 0.3333, 0.5, 0.2341], ["C", 0.5, 0.8333, 0.2341], ["C", 0.5, 0.3333, 0.2341], ["C", 0.6667, 0.6667, 0.2341], ["C", 0.8333, 0.0, 0.2341], ["C", 0.6667, 0.1667, 0.2341], ["C", 0.8333, 0.5, 0.2341], ["C", 0.0, 0.8333, 0.2341], ["C", 0.0, 0.3333, 0.2341], ["H", 0.1667, 0.6667, 0.2575], ["H", 0.3333, 0.0, 0.2575], ["H", 0.1667, 0.1667, 0.2575], ["H", 0.3333, 0.5, 0.2575], ["H", 0.5, 0.8333, 0.2575], ["H", 0.5, 0.3333, 0.2575], ["H", 0.6667, 0.6667, 0.2575], ["H", 0.8333, 0.0, 0.2575], ["H", 0.6667, 0.1667, 0.2575], ["H", 0.8333, 0.5, 0.2575], ["H", 0.0, 0.8333, 0.2575], ["H", 0.0, 0.3333, 0.2575], ["O", 0.6167, 0.2167, 0.6907], ["O", 0.3006, 0.4756, 0.913], ["Ti", 0.1154, 0.9655, 0.6624], ["O", 0.3418, 0.7555, 0.7994], ["Ti", 0.6671, 0.0218, 0.9445], ["O", 0.7985, 0.4512, 0.7454], ["O", 0.1884, 0.4781, 0.855], ["Ti", 0.0994, 0.1055, 0.8586], ["O", 0.4846, 0.6527, 0.6837], ["O", 0.9687, 0.8235, 0.6858], ["Ti", 0.1757, 0.4969, 0.9397], ["N", 0.2869, 0.0285, 0.6874], ["O", 0.8428, 0.2344, 0.7976], ["O", 0.1877, 0.3437, 0.6348], ["Ti", 0.2389, 0.6171, 0.7722], ["O", 0.9123, 0.0813, 0.7368], ["O", 0.1819, 0.4138, 0.6918], ["O", 0.8815, 0.2117, 0.6835], ["N", 0.3727, 0.0217, 0.8966], ["Hf", 0.6433, 0.532, 0.8348], ["Ti", 0.053, 0.2582, 0.7098], ["O", 0.8308, 0.5227, 0.9176], ["O", 0.0484, 0.8547, 0.9144], ["O", 0.6873, 0.3496, 0.9647], ["Ti", 0.089, 0.8255, 0.7663], ["O", 0.5031, 0.0501, 0.8235], ["Ti", 0.5195, 0.7575, 0.7172], ["O", 0.981, 0.3608, 0.9156], ["O", 0.7417, 0.9093, 0.6912], ["Ti", 0.9816, 0.5217, 0.7243], ["O", 0.1544, 0.845, 0.9637], ["O", 0.3516, 0.6717, 0.6359], ["O", 0.9861, 0.5355, 0.8186], ["N", 0.9011, 0.7143, 0.7952], ["Ti", 0.7633, 0.7831, 0.7774], ["O", 0.1683, 0.4467, 0.7895], ["O", 0.3084, 0.6497, 0.9637], ["Ti", 0.8275, 0.0656, 0.8281], ["O", 0.72, 0.9806, 0.907], ["N", 0.6471, 0.2995, 0.637], ["Ti", 0.9724, 0.6498, 0.6606], ["O", 0.2953, 0.2029, 0.8575], ["O", 0.6699, 0.8718, 0.964], ["N", 0.0715, 0.6385, 0.7593], ["Ti", 0.3402, 0.331, 0.9399], ["O", 0.8613, 0.4794, 0.689], ["Hf", 0.3487, 0.4518, 0.664], ["N", 0.184, 0.3552, 0.962], ["O", 0.9895, 0.008, 0.6346], ["Ti", 0.2803, 0.8653, 0.7065], ["O", 0.3665, 0.6588, 0.7418], ["Ti", 0.8148, 0.1238, 0.7641], ["Ti", 0.8236, 0.3649, 0.9367], ["Ti", 0.007, 0.7012, 0.9353], ["O", 0.671, 0.6905, 0.9095], ["O", 0.4984, 0.4991, 0.6337], ["O", 0.0296, 0.9159, 0.8494], ["Ti", 0.6768, 0.5599, 0.934], ["O", 0.6878, 0.7799, 0.7398], ["O", 0.1843, 0.8991, 0.8021], ["Hf", 0.0423, 0.3776, 0.8251], ["O", 0.8364, 0.6563, 0.6361], ["N", 0.4604, 0.8761, 0.6972], ["O", 0.2005, 0.7898, 0.8527], ["Ti", 0.0016, 0.7491, 0.8349], ["N", 0.6866, 0.4066, 0.805], ["O", 0.8215, 0.1726, 0.9646], ["N", 0.6733, 0.8773, 0.6376], ["O", 0.403, 0.3195, 0.685], ["Ti", 0.866, 0.5239, 0.7874], ["O", 0.9514, 0.8564, 0.7477], ["Ti", 0.1631, 0.0202, 0.9404], ["O", 0.993, 0.1334, 0.8868], ["Ti", 0.351, 0.5627, 0.8766], ["O", 0.5067, 0.3706, 0.9157], ["O", 0.9855, 0.3595, 0.7346], ["O", 0.5804, 0.3282, 0.8599], ["O", 0.51, 0.005, 0.9638], ["O", 0.7371, 0.9008, 0.8512], ["Ti", 0.4847, 0.1622, 0.6582], ["O", 0.4845, 0.9945, 0.6372], ["Hf", 0.662, 0.2464, 0.8324], ["O", 0.0198, 0.0121, 0.9637], ["Ti", 0.8508, 0.0424, 0.6604], ["N", 0.3206, 0.172, 0.9633], ["O", 0.9998, 0.5039, 0.9633], ["Ti", 0.3272, 0.8867, 0.8213], ["N", 0.9688, 0.4901, 0.6384], ["Ti", 0.3276, 0.1902, 0.715], ["O", 0.7087, 0.1984, 0.9169], ["O", 0.4831, 0.2505, 0.7404], ["Ti", 0.4132, 0.2081, 0.8881], ["Ti", 0.2915, 0.8253, 0.891], ["O", 0.1185, 0.6832, 0.6985], ["O", 0.2326, 0.1737, 0.9129], ["Ti", 0.65, 0.2714, 0.7295], ["Ti", 0.8644, 0.1926, 0.8931], ["O", 0.2525, 0.9265, 0.7423], ["O", 0.1939, 0.2225, 0.7292], ["N", 0.8266, 0.2251, 0.8537], ["N", 0.1296, 0.8263, 0.6394], ["O", 0.326, 0.1501, 0.635], ["N", 0.8327, 0.6701, 0.9609], ["O", 0.5085, 0.572, 0.8594], ["N", 0.4365, 0.7657, 0.884], ["O", 0.6286, 0.6521, 0.7999], ["N", 0.0234, 0.1633, 0.8272], ["Ti", 0.8207, 0.3292, 0.6606], ["Ti", 0.6379, 0.8124, 0.8849], ["O", 0.8319, 0.6378, 0.8534], ["O", 0.8297, 0.1734, 0.6333], ["O", 0.7718, 0.9627, 0.7889], ["O", 0.51, 0.4997, 0.9632], ["Ti", 0.501, 0.8201, 0.6578], ["Ti", 0.8886, 0.916, 0.7136], ["O", 0.6648, 0.1243, 0.7471], ["O", 0.1591, 0.6757, 0.9164], ["O", 0.0168, 0.0754, 0.6867]]}, "structure_after_r2scan": {"lattice_angstrom": [[9.228, 5.328, 0.0], [-9.228, 5.328, 0.0], [0.0, 0.0, 45.719]], "sites_fractional": [["Si", 0.9925, 0.4929, 0.6015], ["Si", 0.1601, 0.8278, 0.6], ["Si", 0.9957, 0.9975, 0.598], ["Si", 0.1711, 0.3326, 0.6007], ["Si", 0.3327, 0.6636, 0.5992], ["Si", 0.3265, 0.1589, 0.599], ["Si", 0.4999, 0.4981, 0.5988], ["Si", 0.6666, 0.8365, 0.6004], ["Si", 0.4957, 0.9955, 0.5999], ["Si", 0.6621, 0.3275, 0.5996], ["Si", 0.83, 0.6617, 0.6], ["Si", 0.831, 0.1639, 0.5978], ["C", 0.1625, 0.6614, 0.5874], ["C", 0.3292, 0.9941, 0.586], ["C", 0.1641, 0.1639, 0.5856], ["C", 0.3331, 0.4989, 0.5854], ["C", 0.4978, 0.8315, 0.5858], ["C", 0.4955, 0.3278, 0.586], ["C", 0.6666, 0.6675, 0.5867], ["C", 0.8315, 0.9987, 0.5848], ["C", 0.6628, 0.1617, 0.5855], ["C", 0.8291, 0.4954, 0.5859], ["C", 0.9961, 0.83, 0.5857], ["C", 0.0011, 0.3318, 0.5868], ["Si", 0.1655, 0.6654, 0.545], ["Si", 0.3325, 0.9986, 0.5445], ["Si", 0.1664, 0.1665, 0.5443], ["Si", 0.3331, 0.4998, 0.5444], ["Si", 0.4998, 0.8332, 0.5445], ["Si", 0.4992, 0.3321, 0.5445], ["Si", 0.667, 0.6673, 0.5448], ["Si", 0.8327, 0.9994, 0.5439], ["Si", 0.6656, 0.1656, 0.5443], ["Si", 0.8325, 0.499, 0.5447], ["Si", 0.9993, 0.8326, 0.5444], ["Si", 0.0008, 0.3337, 0.5449], ["C", 0.1667, 0.5, 0.5307], ["C", 0.3333, 0.8333, 0.5307], ["C", 0.1667, 1.0, 0.5307], ["C", 0.3333, 0.3333, 0.5307], ["C", 0.5, 0.6667, 0.5307], ["C", 0.5, 0.1667, 0.5307], ["C", 0.6667, 0.5, 0.5307], ["C", 0.8333, 0.8333, 0.5307], ["C", 0.6667, 1.0, 0.5307], ["C", 0.8333, 0.3333, 0.5307], ["C", 0.0, 0.6667, 0.5307], ["C", 0.0, 0.1667, 0.5307], ["Si", 0.1667, 0.5, 0.4893], ["Si", 0.3333, 0.8333, 0.4893], ["Si", 0.1667, 1.0, 0.4893], ["Si", 0.3333, 0.3333, 0.4893], ["Si", 0.5, 0.6667, 0.4893], ["Si", 0.5, 0.1667, 0.4893], ["Si", 0.6667, 0.5, 0.4893], ["Si", 0.8333, 0.8333, 0.4893], ["Si", 0.6667, 1.0, 0.4893], ["Si", 0.8333, 0.3333, 0.4893], ["Si", 0.0, 0.6667, 0.4893], ["Si", 0.0, 0.1667, 0.4893], ["C", 0.1667, 0.6667, 0.4755], ["C", 0.3333, 0.0, 0.4755], ["C", 0.1667, 0.1667, 0.4755], ["C", 0.3333, 0.5, 0.4755], ["C", 0.5, 0.8333, 0.4755], ["C", 0.5, 0.3333, 0.4755], ["C", 0.6667, 0.6667, 0.4755], ["C", 0.8333, 0.0, 0.4755], ["C", 0.6667, 0.1667, 0.4755], ["C", 0.8333, 0.5, 0.4755], ["C", 0.0, 0.8333, 0.4755], ["C", 0.0, 0.3333, 0.4755], ["Si", 0.1667, 0.6667, 0.4342], ["Si", 0.3333, 0.0, 0.4342], ["Si", 0.1667, 0.1667, 0.4342], ["Si", 0.3333, 0.5, 0.4342], ["Si", 0.5, 0.8333, 0.4342], ["Si", 0.5, 0.3333, 0.4342], ["Si", 0.6667, 0.6667, 0.4342], ["Si", 0.8333, 0.0, 0.4342], ["Si", 0.6667, 0.1667, 0.4342], ["Si", 0.8333, 0.5, 0.4342], ["Si", 0.0, 0.8333, 0.4342], ["Si", 0.0, 0.3333, 0.4342], ["C", 1.0, 0.5, 0.4205], ["C", 0.1667, 0.8333, 0.4205], ["C", 0.0, 0.0, 0.4205], ["C", 0.1667, 0.3333, 0.4205], ["C", 0.3333, 0.6667, 0.4205], ["C", 0.3333, 0.1667, 0.4205], ["C", 0.5, 0.5, 0.4205], ["C", 0.6667, 0.8333, 0.4205], ["C", 0.5, 1.0, 0.4205], ["C", 0.6667, 0.3333, 0.4205], ["C", 0.8333, 0.6667, 0.4205], ["C", 0.8333, 0.1667, 0.4205], ["Si", 1.0, 0.5, 0.3791], ["Si", 0.1667, 0.8333, 0.3791], ["Si", 0.0, 0.0, 0.3791], ["Si", 0.1667, 0.3333, 0.3791], ["Si", 0.3333, 0.6667, 0.3791], ["Si", 0.3333, 0.1667, 0.3791], ["Si", 0.5, 0.5, 0.3791], ["Si", 0.6667, 0.8333, 0.3791], ["Si", 0.5, 1.0, 0.3791], ["Si", 0.6667, 0.3333, 0.3791], ["Si", 0.8333, 0.6667, 0.3791], ["Si", 0.8333, 0.1667, 0.3791], ["C", 0.1667, 0.6667, 0.3653], ["C", 0.3333, 0.0, 0.3653], ["C", 0.1667, 0.1667, 0.3653], ["C", 0.3333, 0.5, 0.3653], ["C", 0.5, 0.8333, 0.3653], ["C", 0.5, 0.3333, 0.3653], ["C", 0.6667, 0.6667, 0.3653], ["C", 0.8333, 0.0, 0.3653], ["C", 0.6667, 0.1667, 0.3653], ["C", 0.8333, 0.5, 0.3653], ["C", 0.0, 0.8333, 0.3653], ["C", 0.0, 0.3333, 0.3653], ["H", 0.1667, 0.6667, 0.3419], ["H", 0.3333, 0.0, 0.3419], ["H", 0.1667, 0.1667, 0.3419], ["H", 0.3333, 0.5, 0.3419], ["H", 0.5, 0.8333, 0.3419], ["H", 0.5, 0.3333, 0.3419], ["H", 0.6667, 0.6667, 0.3419], ["H", 0.8333, 0.0, 0.3419], ["H", 0.6667, 0.1667, 0.3419], ["H", 0.8333, 0.5, 0.3419], ["H", 0.0, 0.8333, 0.3419], ["H", 0.0, 0.3333, 0.3419], ["Si", 0.0018, 0.5027, 0.0], ["Si", 0.1667, 0.8364, 0.0002], ["Si", 0.0038, 0.0039, 0.0001], ["Si", 0.1715, 0.3355, 0.9996], ["Si", 0.3325, 0.6653, 0.9992], ["Si", 0.3346, 0.1692, 0.0007], ["Si", 0.5044, 0.5024, 0.9996], ["Si", 0.6682, 0.8393, 0.9995], ["Si", 0.5012, 0.0016, 0.9999], ["Si", 0.6712, 0.3371, 0.0001], ["Si", 0.8364, 0.6704, 0.9986], ["Si", 0.835, 0.1699, 0.001], ["C", 0.1677, 0.6694, 0.0132], ["C", 0.335, 0.0013, 0.0133], ["C", 0.168, 0.1691, 0.0144], ["C", 0.3376, 0.5023, 0.0136], ["C", 0.4991, 0.8335, 0.0131], ["C", 0.5037, 0.3359, 0.0135], ["C", 0.6691, 0.6712, 0.0124], ["C", 0.8363, 0.0033, 0.0134], ["C", 0.6675, 0.1686, 0.014], ["C", 0.8364, 0.5036, 0.0137], ["C", 0.001, 0.836, 0.0137], ["C", 0.003, 0.3362, 0.0132], ["Si", 0.1666, 0.6671, 0.0548], ["Si", 0.3336, 0.9999, 0.0549], ["Si", 0.1667, 0.1672, 0.0552], ["Si", 0.3343, 0.5003, 0.0548], ["Si", 0.4994, 0.8328, 0.0546], ["Si", 0.5006, 0.3337, 0.0549], ["Si", 0.667, 0.6675, 0.0544], ["Si", 0.834, 0.0004, 0.0549], ["Si", 0.6665, 0.167, 0.0551], ["Si", 0.834, 0.5008, 0.0549], ["Si", 0.9998, 0.8334, 0.0549], ["Si", 0.0005, 0.3337, 0.0549], ["C", 0.1667, 0.5, 0.0687], ["C", 0.3333, 0.8333, 0.0687], ["C", 0.1667, 1.0, 0.0687], ["C", 0.3333, 0.3333, 0.0687], ["C", 0.5, 0.6667, 0.0687], ["C", 0.5, 0.1667, 0.0687], ["C", 0.6667, 0.5, 0.0687], ["C", 0.8333, 0.8333, 0.0687], ["C", 0.6667, 1.0, 0.0687], ["C", 0.8333, 0.3333, 0.0687], ["C", 0.0, 0.6667, 0.0687], ["C", 0.0, 0.1667, 0.0687], ["Si", 0.1667, 0.5, 0.1101], ["Si", 0.3333, 0.8333, 0.1101], ["Si", 0.1667, 1.0, 0.1101], ["Si", 0.3333, 0.3333, 0.1101], ["Si", 0.5, 0.6667, 0.1101], ["Si", 0.5, 0.1667, 0.1101], ["Si", 0.6667, 0.5, 0.1101], ["Si", 0.8333, 0.8333, 0.1101], ["Si", 0.6667, 1.0, 0.1101], ["Si", 0.8333, 0.3333, 0.1101], ["Si", 0.0, 0.6667, 0.1101], ["Si", 0.0, 0.1667, 0.1101], ["C", 0.1667, 0.6667, 0.1239], ["C", 0.3333, 0.0, 0.1239], ["C", 0.1667, 0.1667, 0.1239], ["C", 0.3333, 0.5, 0.1239], ["C", 0.5, 0.8333, 0.1239], ["C", 0.5, 0.3333, 0.1239], ["C", 0.6667, 0.6667, 0.1239], ["C", 0.8333, 0.0, 0.1239], ["C", 0.6667, 0.1667, 0.1239], ["C", 0.8333, 0.5, 0.1239], ["C", 0.0, 0.8333, 0.1239], ["C", 0.0, 0.3333, 0.1239], ["Si", 0.1667, 0.6667, 0.1652], ["Si", 0.3333, 0.0, 0.1652], ["Si", 0.1667, 0.1667, 0.1652], ["Si", 0.3333, 0.5, 0.1652], ["Si", 0.5, 0.8333, 0.1652], ["Si", 0.5, 0.3333, 0.1652], ["Si", 0.6667, 0.6667, 0.1652], ["Si", 0.8333, 0.0, 0.1652], ["Si", 0.6667, 0.1667, 0.1652], ["Si", 0.8333, 0.5, 0.1652], ["Si", 0.0, 0.8333, 0.1652], ["Si", 0.0, 0.3333, 0.1652], ["C", 1.0, 0.5, 0.1789], ["C", 0.1667, 0.8333, 0.1789], ["C", 0.0, 0.0, 0.1789], ["C", 0.1667, 0.3333, 0.1789], ["C", 0.3333, 0.6667, 0.1789], ["C", 0.3333, 0.1667, 0.1789], ["C", 0.5, 0.5, 0.1789], ["C", 0.6667, 0.8333, 0.1789], ["C", 0.5, 1.0, 0.1789], ["C", 0.6667, 0.3333, 0.1789], ["C", 0.8333, 0.6667, 0.1789], ["C", 0.8333, 0.1667, 0.1789], ["Si", 1.0, 0.5, 0.2203], ["Si", 0.1667, 0.8333, 0.2203], ["Si", 0.0, 0.0, 0.2203], ["Si", 0.1667, 0.3333, 0.2203], ["Si", 0.3333, 0.6667, 0.2203], ["Si", 0.3333, 0.1667, 0.2203], ["Si", 0.5, 0.5, 0.2203], ["Si", 0.6667, 0.8333, 0.2203], ["Si", 0.5, 1.0, 0.2203], ["Si", 0.6667, 0.3333, 0.2203], ["Si", 0.8333, 0.6667, 0.2203], ["Si", 0.8333, 0.1667, 0.2203], ["C", 0.1667, 0.6667, 0.2341], ["C", 0.3333, 0.0, 0.2341], ["C", 0.1667, 0.1667, 0.2341], ["C", 0.3333, 0.5, 0.2341], ["C", 0.5, 0.8333, 0.2341], ["C", 0.5, 0.3333, 0.2341], ["C", 0.6667, 0.6667, 0.2341], ["C", 0.8333, 0.0, 0.2341], ["C", 0.6667, 0.1667, 0.2341], ["C", 0.8333, 0.5, 0.2341], ["C", 0.0, 0.8333, 0.2341], ["C", 0.0, 0.3333, 0.2341], ["H", 0.1667, 0.6667, 0.2575], ["H", 0.3333, 0.0, 0.2575], ["H", 0.1667, 0.1667, 0.2575], ["H", 0.3333, 0.5, 0.2575], ["H", 0.5, 0.8333, 0.2575], ["H", 0.5, 0.3333, 0.2575], ["H", 0.6667, 0.6667, 0.2575], ["H", 0.8333, 0.0, 0.2575], ["H", 0.6667, 0.1667, 0.2575], ["H", 0.8333, 0.5, 0.2575], ["H", 0.0, 0.8333, 0.2575], ["H", 0.0, 0.3333, 0.2575], ["O", 0.6245, 0.1836, 0.688], ["O", 0.3109, 0.4712, 0.9135], ["Ti", 0.141, 0.9746, 0.6611], ["O", 0.3836, 0.7454, 0.801], ["Ti", 0.6697, 0.0186, 0.9441], ["O", 0.8459, 0.4537, 0.7479], ["O", 0.21, 0.4758, 0.8552], ["Ti", 0.117, 0.098, 0.8599], ["O", 0.4944, 0.634, 0.6827], ["O", 0.9786, 0.8065, 0.6851], ["Ti", 0.1837, 0.4916, 0.9398], ["N", 0.2956, 0.0038, 0.6859], ["O", 0.8676, 0.2309, 0.7976], ["O", 0.1988, 0.3386, 0.6359], ["Ti", 0.2853, 0.6142, 0.7724], ["O", 0.9352, 0.0626, 0.7357], ["O", 0.2018, 0.3998, 0.6947], ["O", 0.9035, 0.1965, 0.6833], ["N", 0.3905, 0.0163, 0.8949], ["Hf", 0.6657, 0.5295, 0.8359], ["Ti", 0.0691, 0.2326, 0.7094], ["O", 0.8393, 0.519, 0.918], ["O", 0.0507, 0.8528, 0.9148], ["O", 0.6913, 0.3489, 0.9642], ["Ti", 0.1225, 0.8188, 0.7664], ["O", 0.5338, 0.0399, 0.8247], ["Ti", 0.548, 0.747, 0.7148], ["O", 0.9911, 0.3569, 0.916], ["O", 0.7529, 0.895, 0.6918], ["Ti", 0.0153, 0.5064, 0.7249], ["O", 0.1566, 0.8438, 0.9638], ["O", 0.3485, 0.6727, 0.6355], ["O", 0.0146, 0.5323, 0.818], ["N", 0.9432, 0.7156, 0.7938], ["Ti", 0.8005, 0.7854, 0.777], ["O", 0.1947, 0.4414, 0.7892], ["O", 0.3124, 0.6467, 0.9637], ["Ti", 0.8498, 0.0591, 0.8271], ["O", 0.7322, 0.9781, 0.9071], ["N", 0.6528, 0.299, 0.6372], ["Ti", 0.9851, 0.6619, 0.659], ["O", 0.3123, 0.2064, 0.8583], ["O", 0.6729, 0.8708, 0.9639], ["N", 0.1354, 0.6527, 0.7549], ["Ti", 0.3463, 0.3245, 0.9397], ["O", 0.8572, 0.4246, 0.6956], ["Hf", 0.3615, 0.4262, 0.6659], ["N", 0.1892, 0.35, 0.962], ["O", 0.9899, 0.0002, 0.6343], ["Ti", 0.283, 0.8428, 0.7073], ["O", 0.4148, 0.6461, 0.7431], ["Ti", 0.8601, 0.1416, 0.7617], ["Ti", 0.8306, 0.3588, 0.9369], ["Ti", 0.0136, 0.6984, 0.9349], ["O", 0.6796, 0.6849, 0.9098], ["O", 0.5022, 0.4945, 0.6339], ["O", 0.0616, 0.9132, 0.8477], ["Ti", 0.6846, 0.5533, 0.9351], ["O", 0.7208, 0.7655, 0.7386], ["O", 0.2309, 0.8982, 0.8001], ["Hf", 0.067, 0.372, 0.8251], ["O", 0.839, 0.6536, 0.6358], ["N", 0.4607, 0.8516, 0.6979], ["O", 0.2247, 0.7812, 0.8518], ["Ti", 0.0295, 0.7429, 0.8346], ["N", 0.7101, 0.4041, 0.8062], ["O", 0.8229, 0.1713, 0.9646], ["N", 0.6733, 0.8709, 0.6379], ["O", 0.4223, 0.2865, 0.6828], ["Ti", 0.885, 0.5136, 0.7887], ["O", 0.9835, 0.8479, 0.7468], ["Ti", 0.1607, 0.0154, 0.9415], ["O", 0.0043, 0.1235, 0.8875], ["Ti", 0.3712, 0.5563, 0.8771], ["O", 0.5147, 0.3645, 0.916], ["O", 0.0048, 0.33, 0.7374], ["O", 0.5995, 0.3232, 0.8604], ["O", 0.5144, 0.0049, 0.9637], ["O", 0.7589, 0.8984, 0.8511], ["Ti", 0.4946, 0.1679, 0.6594], ["O", 0.485, 0.9881, 0.6369], ["Hf", 0.6832, 0.2403, 0.8337], ["O", 0.0178, 0.0096, 0.964], ["Ti", 0.8563, 0.0263, 0.6608], ["N", 0.3216, 0.1677, 0.9636], ["O", 0.0056, 0.5011, 0.9632], ["Ti", 0.3602, 0.8754, 0.8215], ["N", 0.9663, 0.4806, 0.6396], ["Ti", 0.3492, 0.1537, 0.7183], ["O", 0.7178, 0.1951, 0.916], ["O", 0.5312, 0.2604, 0.7365], ["Ti", 0.4282, 0.2042, 0.8883], ["Ti", 0.3082, 0.8189, 0.8909], ["O", 0.1193, 0.661, 0.6959], ["O", 0.2433, 0.165, 0.9127], ["Ti", 0.6966, 0.2791, 0.7246], ["Ti", 0.879, 0.1871, 0.8933], ["O", 0.281, 0.9525, 0.7397], ["O", 0.2201, 0.1986, 0.728], ["N", 0.8511, 0.2239, 0.8535], ["N", 0.1324, 0.8174, 0.6381], ["O", 0.3114, 0.1322, 0.6353], ["N", 0.8383, 0.6674, 0.9611], ["O", 0.5295, 0.5692, 0.8595], ["N", 0.4534, 0.7597, 0.8841], ["O", 0.6696, 0.6575, 0.8007], ["N", 0.0461, 0.158, 0.8281], ["Ti", 0.8259, 0.3143, 0.6599], ["Ti", 0.6569, 0.8104, 0.8852], ["O", 0.8583, 0.6345, 0.8528], ["O", 0.8299, 0.1631, 0.634], ["O", 0.8141, 0.9668, 0.7874], ["O", 0.5139, 0.4943, 0.9631], ["Ti", 0.4977, 0.8156, 0.6565], ["Ti", 0.9035, 0.8919, 0.7139], ["O", 0.7072, 0.134, 0.7445], ["O", 0.1686, 0.6777, 0.9161], ["O", 0.0326, 0.0568, 0.6857]]}, "definitions": "The barrier for holes is the channel's valence edge less the insulator's, and that for electrons is the insulator's conduction edge less the channel's. By our own rule, the glass's valence edge passes over one filled level for every 20 anions, which in oxides usually puts it 0.2 to 0.7 eV under the highest, and with nitrogen can put it further. Its conduction edge passes over up to as many empty levels that are spread over fewer than ten atoms.", "run_times": ["r²SCAN and HSE06 on the channel's crystal (8 atoms): 8 s on 16 vCPUs (Intel Xeon).", "melt, quench and vibrations of the glass with PET-MAD, 6 runs (107 atoms): 1,695 to 2,465 s each on 4 vCPUs (AMD EPYC).", "r²SCAN relaxation of the glass in the DFT code, 6 runs (107 atoms): 314 to 590 s each on 16 vCPUs (Intel Xeon).", "levels of the glass in the DFT code, once with HSE06 and twice with dielectric-dependent PBE0, 6 runs (107 atoms): 467 to 957 s each on 16 vCPUs (Intel Xeon).", "melt and quench of the insulator on the channel with PET-MAD, 10 runs (286 atoms): 889 to 2,749 s each on 16 vCPUs (AMD EPYC, Intel Xeon).", "r²SCAN relaxation of the stack in the DFT code, 10 runs (382 atoms): 226 to 854 s each on 16 vCPUs (Intel Xeon)."]}